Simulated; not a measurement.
{"material": "amorphous Ti₀.₉Ba₀.₁O₁.₆₃N₀.₁₈ on 4H-SiC", "family": "amorphous insulators on GaN and silicon carbide", "design": {"channel": "4H-SiC", "host": "Ti", "guest": "Ba", "share": 0.1, "nitrogen": 0.1}, "what": "one periodic stack of amorphous Ti₀.₉Ba₀.₁O₁.₆₃N₀.₁₈ and 4H-SiC(0001), with two interfaces", "formula": "Ba4Ti32C120H24N8O68Si120", "method": "Quenched from the melt with the learned potential PET-MAD, and partly relaxed in r²SCAN with the channel's inner planes held. The barriers use this stack's line-up, HSE06 edges for the channel, and dielectric-dependent PBE0 edges for the vibrating glass. The channel is two mirrored halves, whose backs are capped with hydrogen and face each other across a gap.", "check_against_measurements": {"summary": "Barriers for holes were compared with 18 photoemission values from three groups, mostly of simple oxides on GaN. A change of insulator within one group's values was 0.63 eV off, against 1.03 eV for predicting no change, but among the metal oxides alone it was hardly better than predicting no change. Barriers for electrons failed the same check (1.6 eV off, no better than no change), and oxynitrides, the interface's own dipole and the other properties are unchecked.", "properties": {"barrier for holes": {"bar": "missed, with an error in a change of 0.63 eV, where 0.5 was allowed and predicting no change gives 1.03", "least_change_taken_as_resolved": "0.65 eV"}}, "failed": {"barrier for electrons": "an error in a change of 1.63 eV, against a bar of 0.50 and 1.60 for predicting no change"}}, "known_limit": "Against 12 measured cases on GaN and SiC, ten of this method's conduction edges were within about 0.8 eV, as often high as low. MgO's was about 3 eV too low, and that of an oxide of Al and Ti 1.5 eV too high. So a change in the barrier for electrons between insulators was no better than predicting none.", "caveats": ["By our own rule, a cell is partly crystallised if its cations' strongest Bragg peak is over half a perfect crystal's. Glassy ones have 0.15 to 0.4 of it, and some lie between.", "The hybrid's gaps of these glasses can miss those of real films by about 2 eV either way. Silica's is 9.9 eV against a measured 8.9 (Afanas'ev and Stesmans, 2000), and MgO's barriers on GaN are 2.3 eV for holes and 0.1 for electrons, against a measured 1.2 and 2.8 (Supardan and colleagues, 2019)."], "quench_ps": 13.8, "partly_crystallised": false, "strongest_bragg_peak_of_the_cations": 0.212, "barriers_ev": {"electrons": -0.466, "holes": 1.463}, "r2scan_gap_at_one_k_point_ev": 1.409, "largest_force_left_ev_angstrom": 0.225, "structure_from_learned_potential": {"lattice_angstrom": [[9.228, 5.328, 0.0], [-9.228, 5.328, 0.0], [0.0, 0.0, 45.086]], "sites_fractional": [["Si", 0.9981, 0.5016, 0.6071], ["Si", 0.1619, 0.8374, 0.6078], ["Si", 0.9976, 0.0048, 0.6071], ["Si", 0.1648, 0.338, 0.6073], ["Si", 0.3306, 0.6677, 0.6084], ["Si", 0.3272, 0.1711, 0.609], ["Si", 0.4975, 0.5051, 0.608], ["Si", 0.6674, 0.839, 0.6079], ["Si", 0.4976, 0.0046, 0.6074], ["Si", 0.6647, 0.3389, 0.6091], ["Si", 0.833, 0.6745, 0.6076], ["Si", 0.8328, 0.1708, 0.607], ["C", 0.1652, 0.671, 0.5946], ["C", 0.33, 0.004, 0.5946], ["C", 0.1633, 0.17, 0.5934], ["C", 0.3321, 0.5032, 0.5933], ["C", 0.4985, 0.8364, 0.5947], ["C", 0.4973, 0.3365, 0.595], ["C", 0.6649, 0.6703, 0.594], ["C", 0.8316, 0.0039, 0.5933], ["C", 0.6656, 0.1719, 0.5944], ["C", 0.8316, 0.505, 0.5946], ["C", 0.9981, 0.8383, 0.5931], ["C", 0.9981, 0.3361, 0.5929], ["Si", 0.1665, 0.6674, 0.5523], ["Si", 0.3324, 0.0008, 0.5524], ["Si", 0.1662, 0.1671, 0.552], ["Si", 0.3333, 0.5004, 0.5519], ["Si", 0.4997, 0.8335, 0.5524], ["Si", 0.4993, 0.3337, 0.5526], ["Si", 0.6662, 0.6672, 0.5521], ["Si", 0.8332, 0.0006, 0.5518], ["Si", 0.6666, 0.1679, 0.5522], ["Si", 0.8327, 0.5007, 0.5523], ["Si", 0.9997, 0.8342, 0.5517], ["Si", 0.9998, 0.3335, 0.5516], ["C", 0.1667, 0.5, 0.5381], ["C", 0.3333, 0.8333, 0.5381], ["C", 0.1667, 1.0, 0.5381], ["C", 0.3333, 0.3333, 0.5381], ["C", 0.5, 0.6667, 0.5381], ["C", 0.5, 0.1667, 0.5381], ["C", 0.6667, 0.5, 0.5381], ["C", 0.8333, 0.8333, 0.5381], ["C", 0.6667, 1.0, 0.5381], ["C", 0.8333, 0.3333, 0.5381], ["C", 0.0, 0.6667, 0.5381], ["C", 0.0, 0.1667, 0.5381], ["Si", 0.1667, 0.5, 0.4961], ["Si", 0.3333, 0.8333, 0.4961], ["Si", 0.1667, 1.0, 0.4961], ["Si", 0.3333, 0.3333, 0.4961], ["Si", 0.5, 0.6667, 0.4961], ["Si", 0.5, 0.1667, 0.4961], ["Si", 0.6667, 0.5, 0.4961], ["Si", 0.8333, 0.8333, 0.4961], ["Si", 0.6667, 1.0, 0.4961], ["Si", 0.8333, 0.3333, 0.4961], ["Si", 0.0, 0.6667, 0.4961], ["Si", 0.0, 0.1667, 0.4961], ["C", 0.1667, 0.6667, 0.4821], ["C", 0.3333, 0.0, 0.4821], ["C", 0.1667, 0.1667, 0.4821], ["C", 0.3333, 0.5, 0.4821], ["C", 0.5, 0.8333, 0.4821], ["C", 0.5, 0.3333, 0.4821], ["C", 0.6667, 0.6667, 0.4821], ["C", 0.8333, 0.0, 0.4821], ["C", 0.6667, 0.1667, 0.4821], ["C", 0.8333, 0.5, 0.4821], ["C", 0.0, 0.8333, 0.4821], ["C", 0.0, 0.3333, 0.4821], ["Si", 0.1667, 0.6667, 0.4403], ["Si", 0.3333, 0.0, 0.4403], ["Si", 0.1667, 0.1667, 0.4403], ["Si", 0.3333, 0.5, 0.4403], ["Si", 0.5, 0.8333, 0.4403], ["Si", 0.5, 0.3333, 0.4403], ["Si", 0.6667, 0.6667, 0.4403], ["Si", 0.8333, 0.0, 0.4403], ["Si", 0.6667, 0.1667, 0.4403], ["Si", 0.8333, 0.5, 0.4403], ["Si", 0.0, 0.8333, 0.4403], ["Si", 0.0, 0.3333, 0.4403], ["C", 1.0, 0.5, 0.4264], ["C", 0.1667, 0.8333, 0.4264], ["C", 0.0, 0.0, 0.4264], ["C", 0.1667, 0.3333, 0.4264], ["C", 0.3333, 0.6667, 0.4264], ["C", 0.3333, 0.1667, 0.4264], ["C", 0.5, 0.5, 0.4264], ["C", 0.6667, 0.8333, 0.4264], ["C", 0.5, 1.0, 0.4264], ["C", 0.6667, 0.3333, 0.4264], ["C", 0.8333, 0.6667, 0.4264], ["C", 0.8333, 0.1667, 0.4264], ["Si", 1.0, 0.5, 0.3844], ["Si", 0.1667, 0.8333, 0.3844], ["Si", 0.0, 0.0, 0.3844], ["Si", 0.1667, 0.3333, 0.3844], ["Si", 0.3333, 0.6667, 0.3844], ["Si", 0.3333, 0.1667, 0.3844], ["Si", 0.5, 0.5, 0.3844], ["Si", 0.6667, 0.8333, 0.3844], ["Si", 0.5, 1.0, 0.3844], ["Si", 0.6667, 0.3333, 0.3844], ["Si", 0.8333, 0.6667, 0.3844], ["Si", 0.8333, 0.1667, 0.3844], ["C", 0.1667, 0.6667, 0.3705], ["C", 0.3333, 0.0, 0.3705], ["C", 0.1667, 0.1667, 0.3705], ["C", 0.3333, 0.5, 0.3705], ["C", 0.5, 0.8333, 0.3705], ["C", 0.5, 0.3333, 0.3705], ["C", 0.6667, 0.6667, 0.3705], ["C", 0.8333, 0.0, 0.3705], ["C", 0.6667, 0.1667, 0.3705], ["C", 0.8333, 0.5, 0.3705], ["C", 0.0, 0.8333, 0.3705], ["C", 0.0, 0.3333, 0.3705], ["H", 0.1667, 0.6667, 0.3467], ["H", 0.3333, 0.0, 0.3467], ["H", 0.1667, 0.1667, 0.3467], ["H", 0.3333, 0.5, 0.3467], ["H", 0.5, 0.8333, 0.3467], ["H", 0.5, 0.3333, 0.3467], ["H", 0.6667, 0.6667, 0.3467], ["H", 0.8333, 0.0, 0.3467], ["H", 0.6667, 0.1667, 0.3467], ["H", 0.8333, 0.5, 0.3467], ["H", 0.0, 0.8333, 0.3467], ["H", 0.0, 0.3333, 0.3467], ["Si", 0.0036, 0.5019, 0.9987], ["Si", 0.1678, 0.8365, 0.0001], ["Si", 0.9971, 0.9985, 0.9991], ["Si", 0.1697, 0.3359, 0.9982], ["Si", 0.3352, 0.665, 0.9999], ["Si", 0.3358, 0.1681, 0.9997], ["Si", 0.503, 0.5023, 0.9994], ["Si", 0.6682, 0.8373, 0.9999], ["Si", 0.4998, 0.0019, 0.0002], ["Si", 0.6664, 0.3358, 0.9998], ["Si", 0.8385, 0.6691, 0.0001], ["Si", 0.8313, 0.1649, 0.9998], ["C", 0.1686, 0.6681, 0.0133], ["C", 0.3337, 0.0011, 0.0139], ["C", 0.1677, 0.168, 0.0125], ["C", 0.3353, 0.4997, 0.0139], ["C", 0.4997, 0.8345, 0.0136], ["C", 0.501, 0.3353, 0.0139], ["C", 0.6706, 0.6701, 0.0133], ["C", 0.8328, 0.001, 0.0144], ["C", 0.6663, 0.1691, 0.0138], ["C", 0.8357, 0.5, 0.0131], ["C", 0.0016, 0.8341, 0.0142], ["C", 0.001, 0.3341, 0.0123], ["Si", 0.1669, 0.6668, 0.0555], ["Si", 0.3332, 0.0001, 0.0559], ["Si", 0.1669, 0.1673, 0.0551], ["Si", 0.3336, 0.4995, 0.0556], ["Si", 0.4999, 0.8335, 0.0557], ["Si", 0.5, 0.3337, 0.0558], ["Si", 0.6676, 0.6676, 0.0555], ["Si", 0.8331, 1.0, 0.0558], ["Si", 0.6666, 0.1672, 0.0558], ["Si", 0.8339, 0.4998, 0.0556], ["Si", 0.0001, 0.8334, 0.0558], ["Si", 0.0003, 0.3336, 0.0551], ["C", 0.1667, 0.5, 0.0697], ["C", 0.3333, 0.8333, 0.0697], ["C", 0.1667, 1.0, 0.0697], ["C", 0.3333, 0.3333, 0.0697], ["C", 0.5, 0.6667, 0.0697], ["C", 0.5, 0.1667, 0.0697], ["C", 0.6667, 0.5, 0.0697], ["C", 0.8333, 0.8333, 0.0697], ["C", 0.6667, 1.0, 0.0697], ["C", 0.8333, 0.3333, 0.0697], ["C", 0.0, 0.6667, 0.0697], ["C", 0.0, 0.1667, 0.0697], ["Si", 0.1667, 0.5, 0.1117], ["Si", 0.3333, 0.8333, 0.1117], ["Si", 0.1667, 1.0, 0.1117], ["Si", 0.3333, 0.3333, 0.1117], ["Si", 0.5, 0.6667, 0.1117], ["Si", 0.5, 0.1667, 0.1117], ["Si", 0.6667, 0.5, 0.1117], ["Si", 0.8333, 0.8333, 0.1117], ["Si", 0.6667, 1.0, 0.1117], ["Si", 0.8333, 0.3333, 0.1117], ["Si", 0.0, 0.6667, 0.1117], ["Si", 0.0, 0.1667, 0.1117], ["C", 0.1667, 0.6667, 0.1257], ["C", 0.3333, 0.0, 0.1257], ["C", 0.1667, 0.1667, 0.1257], ["C", 0.3333, 0.5, 0.1257], ["C", 0.5, 0.8333, 0.1257], ["C", 0.5, 0.3333, 0.1257], ["C", 0.6667, 0.6667, 0.1257], ["C", 0.8333, 0.0, 0.1257], ["C", 0.6667, 0.1667, 0.1257], ["C", 0.8333, 0.5, 0.1257], ["C", 0.0, 0.8333, 0.1257], ["C", 0.0, 0.3333, 0.1257], ["Si", 0.1667, 0.6667, 0.1675], ["Si", 0.3333, 0.0, 0.1675], ["Si", 0.1667, 0.1667, 0.1675], ["Si", 0.3333, 0.5, 0.1675], ["Si", 0.5, 0.8333, 0.1675], ["Si", 0.5, 0.3333, 0.1675], ["Si", 0.6667, 0.6667, 0.1675], ["Si", 0.8333, 0.0, 0.1675], ["Si", 0.6667, 0.1667, 0.1675], ["Si", 0.8333, 0.5, 0.1675], ["Si", 0.0, 0.8333, 0.1675], ["Si", 0.0, 0.3333, 0.1675], ["C", 1.0, 0.5, 0.1814], ["C", 0.1667, 0.8333, 0.1814], ["C", 0.0, 0.0, 0.1814], ["C", 0.1667, 0.3333, 0.1814], ["C", 0.3333, 0.6667, 0.1814], ["C", 0.3333, 0.1667, 0.1814], ["C", 0.5, 0.5, 0.1814], ["C", 0.6667, 0.8333, 0.1814], ["C", 0.5, 1.0, 0.1814], ["C", 0.6667, 0.3333, 0.1814], ["C", 0.8333, 0.6667, 0.1814], ["C", 0.8333, 0.1667, 0.1814], ["Si", 1.0, 0.5, 0.2234], ["Si", 0.1667, 0.8333, 0.2234], ["Si", 0.0, 0.0, 0.2234], ["Si", 0.1667, 0.3333, 0.2234], ["Si", 0.3333, 0.6667, 0.2234], ["Si", 0.3333, 0.1667, 0.2234], ["Si", 0.5, 0.5, 0.2234], ["Si", 0.6667, 0.8333, 0.2234], ["Si", 0.5, 1.0, 0.2234], ["Si", 0.6667, 0.3333, 0.2234], ["Si", 0.8333, 0.6667, 0.2234], ["Si", 0.8333, 0.1667, 0.2234], ["C", 0.1667, 0.6667, 0.2374], ["C", 0.3333, 0.0, 0.2374], ["C", 0.1667, 0.1667, 0.2374], ["C", 0.3333, 0.5, 0.2374], ["C", 0.5, 0.8333, 0.2374], ["C", 0.5, 0.3333, 0.2374], ["C", 0.6667, 0.6667, 0.2374], ["C", 0.8333, 0.0, 0.2374], ["C", 0.6667, 0.1667, 0.2374], ["C", 0.8333, 0.5, 0.2374], ["C", 0.0, 0.8333, 0.2374], ["C", 0.0, 0.3333, 0.2374], ["H", 0.1667, 0.6667, 0.2611], ["H", 0.3333, 0.0, 0.2611], ["H", 0.1667, 0.1667, 0.2611], ["H", 0.3333, 0.5, 0.2611], ["H", 0.5, 0.8333, 0.2611], ["H", 0.5, 0.3333, 0.2611], ["H", 0.6667, 0.6667, 0.2611], ["H", 0.8333, 0.0, 0.2611], ["H", 0.6667, 0.1667, 0.2611], ["H", 0.8333, 0.5, 0.2611], ["H", 0.0, 0.8333, 0.2611], ["H", 0.0, 0.3333, 0.2611], ["Ti", 0.3746, 0.736, 0.888], ["Ti", 0.875, 0.0031, 0.7791], ["O", 0.6631, 0.3481, 0.6454], ["O", 0.9947, 0.0049, 0.6441], ["Ti", 0.6919, 0.0115, 0.9363], ["O", 0.5002, 0.5233, 0.6447], ["O", 0.9057, 0.5048, 0.8514], ["O", 0.5094, 0.5597, 0.8066], ["Ti", 0.6837, 0.5404, 0.9399], ["Ti", 0.9769, 0.3453, 0.67], ["Ti", 0.3831, 0.1743, 0.8196], ["O", 0.5178, 0.8399, 0.9162], ["O", 0.4958, 0.7134, 0.8581], ["Ba", 0.5181, 0.8114, 0.7426], ["Ti", 0.0215, 0.5519, 0.7686], ["O", 0.189, 0.669, 0.9163], ["N", 0.9383, 0.887, 0.7519], ["O", 0.0443, 0.345, 0.9095], ["Ti", 0.1757, 0.3676, 0.7306], ["O", 0.5317, 0.2348, 0.8449], ["O", 0.977, 0.1748, 0.6882], ["O", 0.6517, 0.6604, 0.9163], ["O", 0.1271, 0.6804, 0.7988], ["O", 0.6412, 0.1398, 0.9166], ["Ti", 0.4888, 0.4713, 0.7674], ["O", 0.4624, 0.9548, 0.8679], ["O", 0.2821, 0.9742, 0.8181], ["O", 0.111, 0.1909, 0.7476], ["O", 0.6917, 0.4424, 0.9041], ["O", 0.5046, 0.0157, 0.9634], ["O", 0.6536, 0.3406, 0.9625], ["O", 0.897, 0.6065, 0.7546], ["Ti", 0.9265, 0.2072, 0.884], ["O", 0.9921, 0.482, 0.6429], ["O", 0.8754, 0.4085, 0.7932], ["O", 0.8414, 0.3569, 0.6925], ["O", 0.8209, 0.8424, 0.691], ["N", 0.5227, 0.5186, 0.9615], ["O", 0.0206, 0.5188, 0.9614], ["Ti", 0.8831, 0.3397, 0.833], ["O", 0.0034, 0.3801, 0.7483], ["Ti", 0.5002, 0.0148, 0.683], ["Ti", 0.819, 0.6977, 0.7327], ["Ti", 0.286, 0.8017, 0.8224], ["N", 0.2745, 0.3444, 0.6975], ["O", 0.3064, 0.1761, 0.6447], ["O", 0.4358, 0.7937, 0.8021], ["Ti", 0.6767, 0.3679, 0.6859], ["O", 0.1378, 0.8384, 0.6441], ["O", 0.3254, 0.6529, 0.6442], ["O", 0.4419, 0.2818, 0.7852], ["Ti", 0.507, 0.6697, 0.9378], ["O", 0.0151, 0.098, 0.8699], ["N", 0.7136, 0.5593, 0.6965], ["Ti", 0.056, 0.6867, 0.9384], ["O", 0.9657, 0.714, 0.9068], ["O", 0.2886, 0.0471, 0.7463], ["O", 0.1837, 0.6671, 0.7416], ["Ti", 0.836, 0.5782, 0.8797], ["O", 0.6537, 0.8425, 0.9633], ["Ba", 0.9323, 0.7607, 0.8128], ["Ti", 0.1753, 0.1977, 0.6699], ["O", 0.427, 0.1647, 0.9052], ["O", 0.7293, 0.8556, 0.8], ["O", 0.524, 0.3822, 0.7359], ["O", 0.1545, 0.5035, 0.6936], ["O", 0.1153, 0.0137, 0.694], ["O", 0.8379, 0.6981, 0.6441], ["Ti", 0.5574, 0.1332, 0.8781], ["O", 0.1752, 0.3507, 0.9618], ["N", 0.5276, 0.1817, 0.7012], ["O", 0.1616, 0.8373, 0.9632], ["O", 0.9839, 0.986, 0.9642], ["O", 0.6263, 0.1813, 0.7608], ["O", 0.6594, 0.9946, 0.6924], ["Ti", 0.8168, 0.2307, 0.7666], ["O", 0.849, 0.6551, 0.9633], ["N", 0.1674, 0.3445, 0.6452], ["O", 0.338, 0.6488, 0.9637], ["Ti", 0.0875, 0.187, 0.8354], ["O", 0.7579, 0.6505, 0.856], ["Ti", 0.0042, 0.842, 0.6693], ["O", 0.4941, 0.0128, 0.6433], ["Ti", 0.5112, 0.1722, 0.9412], ["O", 0.7658, 0.2075, 0.8633], ["N", 0.3498, 0.5598, 0.9089], ["O", 0.8113, 0.1469, 0.964], ["Ti", 0.4796, 0.198, 0.7434], ["O", 0.4959, 0.6489, 0.6923], ["Ti", 0.813, 0.0052, 0.6733], ["Ti", 0.6576, 0.6625, 0.673], ["O", 0.0296, 0.0509, 0.8054], ["O", 0.2393, 0.7107, 0.8564], ["Ti", 0.5534, 0.7355, 0.82], ["O", 0.2826, 0.2505, 0.8377], ["O", 0.852, 0.1624, 0.8005], ["O", 0.7962, 0.0615, 0.7491], ["O", 0.0202, 0.7314, 0.6994], ["Ba", 0.4829, 0.4628, 0.8715], ["Ti", 0.3301, 0.5149, 0.6708], ["Ti", 0.1155, 0.0285, 0.7355], ["O", 0.353, 0.165, 0.9633], ["Ba", 0.1356, 0.098, 0.924], ["O", 0.6518, 0.648, 0.7528], ["Ti", 0.1853, 0.4923, 0.9336], ["Ti", 0.1693, 0.6893, 0.7039], ["N", 0.0383, 0.3271, 0.8453], ["O", 0.3351, 0.4869, 0.7535], ["O", 0.84, 0.1706, 0.6436], ["O", 0.3476, 0.8462, 0.6983], ["O", 0.6859, 0.8506, 0.6441], ["O", 0.8255, 0.0458, 0.9091]]}, "structure_after_r2scan": {"lattice_angstrom": [[9.228, 5.328, 0.0], [-9.228, 5.328, 0.0], [0.0, 0.0, 45.086]], "sites_fractional": [["Si", 0.9983, 0.4976, 0.6075], ["Si", 0.163, 0.8337, 0.6077], ["Si", 0.998, 0.001, 0.6071], ["Si", 0.1655, 0.3345, 0.6074], ["Si", 0.3312, 0.6645, 0.6086], ["Si", 0.3284, 0.1675, 0.6088], ["Si", 0.4985, 0.5019, 0.6076], ["Si", 0.6678, 0.8354, 0.608], ["Si", 0.498, 0.0007, 0.6073], ["Si", 0.6647, 0.3347, 0.6091], ["Si", 0.8338, 0.6705, 0.6075], ["Si", 0.8331, 0.1669, 0.6072], ["C", 0.1654, 0.6673, 0.5948], ["C", 0.3308, 0.0009, 0.5946], ["C", 0.164, 0.1668, 0.5935], ["C", 0.3327, 0.5005, 0.5935], ["C", 0.4988, 0.8331, 0.5948], ["C", 0.498, 0.3336, 0.595], ["C", 0.6659, 0.6676, 0.594], ["C", 0.8322, 0.0008, 0.5935], ["C", 0.666, 0.1685, 0.5946], ["C", 0.832, 0.5014, 0.5949], ["C", 0.9989, 0.8351, 0.5933], ["C", 0.9984, 0.3328, 0.5932], ["Si", 0.1665, 0.6667, 0.5524], ["Si", 0.3325, 0.0002, 0.5523], ["Si", 0.1661, 0.1666, 0.5519], ["Si", 0.3332, 0.5, 0.5519], ["Si", 0.4997, 0.8328, 0.5524], ["Si", 0.4995, 0.3332, 0.5525], ["Si", 0.6664, 0.6668, 0.5521], ["Si", 0.8332, 0.0002, 0.5518], ["Si", 0.6668, 0.1673, 0.5523], ["Si", 0.8329, 0.5001, 0.5524], ["Si", 0.9998, 0.8337, 0.5517], ["Si", 0.9998, 0.3329, 0.5517], ["C", 0.1667, 0.5, 0.5381], ["C", 0.3333, 0.8333, 0.5381], ["C", 0.1667, 1.0, 0.5381], ["C", 0.3333, 0.3333, 0.5381], ["C", 0.5, 0.6667, 0.5381], ["C", 0.5, 0.1667, 0.5381], ["C", 0.6667, 0.5, 0.5381], ["C", 0.8333, 0.8333, 0.5381], ["C", 0.6667, 1.0, 0.5381], ["C", 0.8333, 0.3333, 0.5381], ["C", 0.0, 0.6667, 0.5381], ["C", 0.0, 0.1667, 0.5381], ["Si", 0.1667, 0.5, 0.4961], ["Si", 0.3333, 0.8333, 0.4961], ["Si", 0.1667, 1.0, 0.4961], ["Si", 0.3333, 0.3333, 0.4961], ["Si", 0.5, 0.6667, 0.4961], ["Si", 0.5, 0.1667, 0.4961], ["Si", 0.6667, 0.5, 0.4961], ["Si", 0.8333, 0.8333, 0.4961], ["Si", 0.6667, 1.0, 0.4961], ["Si", 0.8333, 0.3333, 0.4961], ["Si", 0.0, 0.6667, 0.4961], ["Si", 0.0, 0.1667, 0.4961], ["C", 0.1667, 0.6667, 0.4821], ["C", 0.3333, 0.0, 0.4821], ["C", 0.1667, 0.1667, 0.4821], ["C", 0.3333, 0.5, 0.4821], ["C", 0.5, 0.8333, 0.4821], ["C", 0.5, 0.3333, 0.4821], ["C", 0.6667, 0.6667, 0.4821], ["C", 0.8333, 0.0, 0.4821], ["C", 0.6667, 0.1667, 0.4821], ["C", 0.8333, 0.5, 0.4821], ["C", 0.0, 0.8333, 0.4821], ["C", 0.0, 0.3333, 0.4821], ["Si", 0.1667, 0.6667, 0.4403], ["Si", 0.3333, 0.0, 0.4403], ["Si", 0.1667, 0.1667, 0.4403], ["Si", 0.3333, 0.5, 0.4403], ["Si", 0.5, 0.8333, 0.4403], ["Si", 0.5, 0.3333, 0.4403], ["Si", 0.6667, 0.6667, 0.4403], ["Si", 0.8333, 0.0, 0.4403], ["Si", 0.6667, 0.1667, 0.4403], ["Si", 0.8333, 0.5, 0.4403], ["Si", 0.0, 0.8333, 0.4403], ["Si", 0.0, 0.3333, 0.4403], ["C", 1.0, 0.5, 0.4264], ["C", 0.1667, 0.8333, 0.4264], ["C", 0.0, 0.0, 0.4264], ["C", 0.1667, 0.3333, 0.4264], ["C", 0.3333, 0.6667, 0.4264], ["C", 0.3333, 0.1667, 0.4264], ["C", 0.5, 0.5, 0.4264], ["C", 0.6667, 0.8333, 0.4264], ["C", 0.5, 1.0, 0.4264], ["C", 0.6667, 0.3333, 0.4264], ["C", 0.8333, 0.6667, 0.4264], ["C", 0.8333, 0.1667, 0.4264], ["Si", 1.0, 0.5, 0.3844], ["Si", 0.1667, 0.8333, 0.3844], ["Si", 0.0, 0.0, 0.3844], ["Si", 0.1667, 0.3333, 0.3844], ["Si", 0.3333, 0.6667, 0.3844], ["Si", 0.3333, 0.1667, 0.3844], ["Si", 0.5, 0.5, 0.3844], ["Si", 0.6667, 0.8333, 0.3844], ["Si", 0.5, 1.0, 0.3844], ["Si", 0.6667, 0.3333, 0.3844], ["Si", 0.8333, 0.6667, 0.3844], ["Si", 0.8333, 0.1667, 0.3844], ["C", 0.1667, 0.6667, 0.3705], ["C", 0.3333, 0.0, 0.3705], ["C", 0.1667, 0.1667, 0.3705], ["C", 0.3333, 0.5, 0.3705], ["C", 0.5, 0.8333, 0.3705], ["C", 0.5, 0.3333, 0.3705], ["C", 0.6667, 0.6667, 0.3705], ["C", 0.8333, 0.0, 0.3705], ["C", 0.6667, 0.1667, 0.3705], ["C", 0.8333, 0.5, 0.3705], ["C", 0.0, 0.8333, 0.3705], ["C", 0.0, 0.3333, 0.3705], ["H", 0.1667, 0.6667, 0.3467], ["H", 0.3333, 0.0, 0.3467], ["H", 0.1667, 0.1667, 0.3467], ["H", 0.3333, 0.5, 0.3467], ["H", 0.5, 0.8333, 0.3467], ["H", 0.5, 0.3333, 0.3467], ["H", 0.6667, 0.6667, 0.3467], ["H", 0.8333, 0.0, 0.3467], ["H", 0.6667, 0.1667, 0.3467], ["H", 0.8333, 0.5, 0.3467], ["H", 0.0, 0.8333, 0.3467], ["H", 0.0, 0.3333, 0.3467], ["Si", 0.0035, 0.4989, 0.9994], ["Si", 0.1673, 0.8335, 0.0002], ["Si", 0.9985, 0.9983, 0.9991], ["Si", 0.17, 0.3336, 0.9989], ["Si", 0.3361, 0.6626, 0.9999], ["Si", 0.3357, 0.1653, 0.9997], ["Si", 0.5033, 0.4996, 0.0001], ["Si", 0.6689, 0.835, 0.0005], ["Si", 0.5001, 0.9994, 0.0005], ["Si", 0.6665, 0.3329, 0.0005], ["Si", 0.8381, 0.667, 0.0006], ["Si", 0.8317, 0.1626, 0.0002], ["C", 0.1691, 0.6661, 0.0131], ["C", 0.3334, 0.9983, 0.0139], ["C", 0.1687, 0.1665, 0.0127], ["C", 0.3356, 0.4979, 0.0142], ["C", 0.5001, 0.8324, 0.0137], ["C", 0.5007, 0.3324, 0.0142], ["C", 0.6707, 0.6682, 0.0137], ["C", 0.8338, 0.9993, 0.0146], ["C", 0.6668, 0.1669, 0.0141], ["C", 0.8359, 0.4981, 0.0134], ["C", 0.002, 0.8329, 0.0141], ["C", 0.0011, 0.3317, 0.0126], ["Si", 0.1671, 0.6665, 0.0555], ["Si", 0.333, 0.9995, 0.0558], ["Si", 0.1672, 0.1669, 0.0551], ["Si", 0.3337, 0.4992, 0.0557], ["Si", 0.4997, 0.8332, 0.0557], ["Si", 0.4996, 0.3331, 0.0558], ["Si", 0.6676, 0.6673, 0.0557], ["Si", 0.8332, 0.9996, 0.0559], ["Si", 0.6666, 0.1668, 0.0559], ["Si", 0.8339, 0.4993, 0.0557], ["Si", 0.0001, 0.8333, 0.0558], ["Si", 0.0001, 0.333, 0.0553], ["C", 0.1667, 0.5, 0.0697], ["C", 0.3333, 0.8333, 0.0697], ["C", 0.1667, 1.0, 0.0697], ["C", 0.3333, 0.3333, 0.0697], ["C", 0.5, 0.6667, 0.0697], ["C", 0.5, 0.1667, 0.0697], ["C", 0.6667, 0.5, 0.0697], ["C", 0.8333, 0.8333, 0.0697], ["C", 0.6667, 1.0, 0.0697], ["C", 0.8333, 0.3333, 0.0697], ["C", 0.0, 0.6667, 0.0697], ["C", 0.0, 0.1667, 0.0697], ["Si", 0.1667, 0.5, 0.1117], ["Si", 0.3333, 0.8333, 0.1117], ["Si", 0.1667, 1.0, 0.1117], ["Si", 0.3333, 0.3333, 0.1117], ["Si", 0.5, 0.6667, 0.1117], ["Si", 0.5, 0.1667, 0.1117], ["Si", 0.6667, 0.5, 0.1117], ["Si", 0.8333, 0.8333, 0.1117], ["Si", 0.6667, 1.0, 0.1117], ["Si", 0.8333, 0.3333, 0.1117], ["Si", 0.0, 0.6667, 0.1117], ["Si", 0.0, 0.1667, 0.1117], ["C", 0.1667, 0.6667, 0.1257], ["C", 0.3333, 0.0, 0.1257], ["C", 0.1667, 0.1667, 0.1257], ["C", 0.3333, 0.5, 0.1257], ["C", 0.5, 0.8333, 0.1257], ["C", 0.5, 0.3333, 0.1257], ["C", 0.6667, 0.6667, 0.1257], ["C", 0.8333, 0.0, 0.1257], ["C", 0.6667, 0.1667, 0.1257], ["C", 0.8333, 0.5, 0.1257], ["C", 0.0, 0.8333, 0.1257], ["C", 0.0, 0.3333, 0.1257], ["Si", 0.1667, 0.6667, 0.1675], ["Si", 0.3333, 0.0, 0.1675], ["Si", 0.1667, 0.1667, 0.1675], ["Si", 0.3333, 0.5, 0.1675], ["Si", 0.5, 0.8333, 0.1675], ["Si", 0.5, 0.3333, 0.1675], ["Si", 0.6667, 0.6667, 0.1675], ["Si", 0.8333, 0.0, 0.1675], ["Si", 0.6667, 0.1667, 0.1675], ["Si", 0.8333, 0.5, 0.1675], ["Si", 0.0, 0.8333, 0.1675], ["Si", 0.0, 0.3333, 0.1675], ["C", 1.0, 0.5, 0.1814], ["C", 0.1667, 0.8333, 0.1814], ["C", 0.0, 0.0, 0.1814], ["C", 0.1667, 0.3333, 0.1814], ["C", 0.3333, 0.6667, 0.1814], ["C", 0.3333, 0.1667, 0.1814], ["C", 0.5, 0.5, 0.1814], ["C", 0.6667, 0.8333, 0.1814], ["C", 0.5, 1.0, 0.1814], ["C", 0.6667, 0.3333, 0.1814], ["C", 0.8333, 0.6667, 0.1814], ["C", 0.8333, 0.1667, 0.1814], ["Si", 1.0, 0.5, 0.2234], ["Si", 0.1667, 0.8333, 0.2234], ["Si", 0.0, 0.0, 0.2234], ["Si", 0.1667, 0.3333, 0.2234], ["Si", 0.3333, 0.6667, 0.2234], ["Si", 0.3333, 0.1667, 0.2234], ["Si", 0.5, 0.5, 0.2234], ["Si", 0.6667, 0.8333, 0.2234], ["Si", 0.5, 1.0, 0.2234], ["Si", 0.6667, 0.3333, 0.2234], ["Si", 0.8333, 0.6667, 0.2234], ["Si", 0.8333, 0.1667, 0.2234], ["C", 0.1667, 0.6667, 0.2374], ["C", 0.3333, 0.0, 0.2374], ["C", 0.1667, 0.1667, 0.2374], ["C", 0.3333, 0.5, 0.2374], ["C", 0.5, 0.8333, 0.2374], ["C", 0.5, 0.3333, 0.2374], ["C", 0.6667, 0.6667, 0.2374], ["C", 0.8333, 0.0, 0.2374], ["C", 0.6667, 0.1667, 0.2374], ["C", 0.8333, 0.5, 0.2374], ["C", 0.0, 0.8333, 0.2374], ["C", 0.0, 0.3333, 0.2374], ["H", 0.1667, 0.6667, 0.2611], ["H", 0.3333, 0.0, 0.2611], ["H", 0.1667, 0.1667, 0.2611], ["H", 0.3333, 0.5, 0.2611], ["H", 0.5, 0.8333, 0.2611], ["H", 0.5, 0.3333, 0.2611], ["H", 0.6667, 0.6667, 0.2611], ["H", 0.8333, 0.0, 0.2611], ["H", 0.6667, 0.1667, 0.2611], ["H", 0.8333, 0.5, 0.2611], ["H", 0.0, 0.8333, 0.2611], ["H", 0.0, 0.3333, 0.2611], ["Ti", 0.3802, 0.7288, 0.8875], ["Ti", 0.8767, 0.9682, 0.7804], ["O", 0.6623, 0.3389, 0.6456], ["O", 0.995, 0.9988, 0.6444], ["Ti", 0.6952, 0.0053, 0.9372], ["O", 0.5008, 0.5168, 0.6445], ["O", 0.8928, 0.4777, 0.8498], ["O", 0.5206, 0.5346, 0.8069], ["Ti", 0.6856, 0.5346, 0.9406], ["Ti", 0.9797, 0.3377, 0.6698], ["Ti", 0.3949, 0.1574, 0.8192], ["O", 0.5225, 0.8305, 0.9164], ["O", 0.4958, 0.6952, 0.8578], ["Ba", 0.524, 0.7943, 0.7425], ["Ti", 0.0169, 0.521, 0.7668], ["O", 0.1975, 0.6664, 0.9161], ["N", 0.9423, 0.8597, 0.753], ["O", 0.0408, 0.3431, 0.9094], ["Ti", 0.1778, 0.3415, 0.7305], ["O", 0.5413, 0.2241, 0.845], ["O", 0.9819, 0.1677, 0.6888], ["O", 0.6541, 0.653, 0.9167], ["O", 0.103, 0.6515, 0.7978], ["O", 0.6459, 0.1358, 0.9177], ["Ti", 0.4925, 0.4467, 0.7661], ["O", 0.4654, 0.9443, 0.8727], ["O", 0.3075, 0.9604, 0.8162], ["O", 0.1212, 0.1669, 0.7479], ["O", 0.6958, 0.4307, 0.9052], ["O", 0.5059, 0.0116, 0.9638], ["O", 0.6549, 0.336, 0.9632], ["O", 0.8898, 0.5653, 0.7495], ["Ti", 0.9337, 0.1953, 0.8853], ["O", 0.9932, 0.4764, 0.6435], ["O", 0.8677, 0.3829, 0.7919], ["O", 0.8428, 0.3475, 0.6928], ["O", 0.8232, 0.8315, 0.6911], ["N", 0.5262, 0.5144, 0.9622], ["O", 0.0206, 0.5117, 0.9619], ["Ti", 0.8793, 0.3108, 0.8321], ["O", 0.007, 0.3513, 0.749], ["Ti", 0.5034, 0.9966, 0.6826], ["Ti", 0.8242, 0.6733, 0.7299], ["Ti", 0.2703, 0.7716, 0.8188], ["N", 0.2803, 0.3335, 0.6971], ["O", 0.3093, 0.1695, 0.6447], ["O", 0.4179, 0.7507, 0.8002], ["Ti", 0.6763, 0.3534, 0.6858], ["O", 0.1418, 0.8325, 0.6443], ["O", 0.3269, 0.6474, 0.6447], ["O", 0.4573, 0.2638, 0.7846], ["Ti", 0.5101, 0.6641, 0.938], ["O", 0.0331, 0.0943, 0.8728], ["N", 0.7125, 0.5469, 0.6956], ["Ti", 0.0621, 0.6749, 0.9385], ["O", 0.9669, 0.7005, 0.9074], ["O", 0.2925, 0.0233, 0.7457], ["O", 0.1836, 0.6467, 0.7415], ["Ti", 0.8391, 0.5587, 0.8801], ["O", 0.6561, 0.8377, 0.9638], ["Ba", 0.8355, 0.6383, 0.8069], ["Ti", 0.1784, 0.1881, 0.6695], ["O", 0.4309, 0.1586, 0.9052], ["O", 0.7207, 0.8257, 0.8005], ["O", 0.5262, 0.3574, 0.7346], ["O", 0.1566, 0.4926, 0.6935], ["O", 0.1179, 0.0034, 0.6936], ["O", 0.84, 0.6914, 0.6441], ["Ti", 0.5633, 0.1253, 0.8795], ["O", 0.1778, 0.3502, 0.9626], ["N", 0.5316, 0.163, 0.7009], ["O", 0.1605, 0.83, 0.9629], ["O", 0.9889, 0.9915, 0.9642], ["O", 0.6219, 0.1419, 0.7601], ["O", 0.6657, 0.9843, 0.6931], ["Ti", 0.8149, 0.1974, 0.7663], ["O", 0.8475, 0.652, 0.9639], ["N", 0.1683, 0.338, 0.6457], ["O", 0.3412, 0.6453, 0.9637], ["Ti", 0.0932, 0.1682, 0.8365], ["O", 0.7523, 0.6276, 0.8588], ["Ti", 0.0067, 0.833, 0.6688], ["O", 0.4953, 0.0034, 0.6433], ["Ti", 0.5139, 0.1687, 0.9417], ["O", 0.7711, 0.19, 0.8642], ["N", 0.3527, 0.5504, 0.9093], ["O", 0.8111, 0.1426, 0.9645], ["Ti", 0.4826, 0.1726, 0.7429], ["O", 0.4981, 0.6381, 0.6926], ["Ti", 0.8189, 0.9975, 0.6732], ["Ti", 0.6582, 0.6542, 0.6724], ["O", 0.0238, 0.0288, 0.8075], ["O", 0.2456, 0.706, 0.855], ["Ti", 0.5423, 0.7063, 0.8193], ["O", 0.2886, 0.2294, 0.8369], ["O", 0.8422, 0.1361, 0.8013], ["O", 0.8042, 0.0335, 0.7498], ["O", 0.0237, 0.7244, 0.6998], ["Ba", 0.4803, 0.4409, 0.8736], ["Ti", 0.3303, 0.507, 0.6702], ["Ti", 0.1172, 0.0021, 0.7353], ["O", 0.3537, 0.1591, 0.9632], ["Ba", 0.1288, 0.0307, 0.9216], ["O", 0.6608, 0.6195, 0.7536], ["Ti", 0.1889, 0.4829, 0.934], ["Ti", 0.1713, 0.6762, 0.7041], ["N", 0.0397, 0.3089, 0.8444], ["O", 0.3367, 0.4626, 0.7537], ["O", 0.8427, 0.1643, 0.6441], ["O", 0.3517, 0.8307, 0.6996], ["O", 0.687, 0.8434, 0.6444], ["O", 0.8287, 0.0361, 0.91]]}, "definitions": "The barrier for holes is the channel's valence edge less the insulator's, and that for electrons is the insulator's conduction edge less the channel's. By our own rule, the glass's valence edge passes over one filled level for every 20 anions, which in oxides usually puts it 0.2 to 0.7 eV under the highest, and with nitrogen can put it further. Its conduction edge passes over up to as many empty levels that are spread over fewer than ten atoms.", "run_times": ["r²SCAN and HSE06 on the channel's crystal (8 atoms): 8 s on 16 vCPUs (Intel Xeon).", "melt, quench and vibrations of the glass with PET-MAD, 6 runs (104 atoms): 1,143 to 1,700 s each on 4 vCPUs (Intel Xeon).", "r²SCAN relaxation of the glass in the DFT code, 6 runs (104 atoms): 230 to 716 s each on 16 vCPUs (AMD EPYC, Intel Xeon).", "levels of the glass in the DFT code, once with HSE06 and twice with dielectric-dependent PBE0, 6 runs (104 atoms): 308 to 1,973 s each on 16 vCPUs (AMD EPYC, Intel Xeon).", "melt and quench of the insulator on the channel with PET-MAD, 10 runs (280 atoms): 973 to 1,430 s each on 16 vCPUs (AMD EPYC, Intel Xeon).", "r²SCAN relaxation of the stack in the DFT code, 10 runs (376 atoms): 237 to 542 s each on 16 vCPUs (AMD EPYC, Intel Xeon)."]}